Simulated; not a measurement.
{"material": "Fm-3m Ir(111) on P6₃/mmc Hf(0001)", "family": "joints between two conductors", "design": {"substrate": "Hf", "film": "Ir", "fit": 1}, "method": "One abrupt interface between two stoichiometric slabs in vacuum, at 0 K, with the film strained to the substrate. Each crystal was relaxed beforehand in r²SCAN+rVV10 in VASP. The learned potential PET-MAD ranked its faces and endings, and with D3 chose the arrangement, and but for a ferromagnet set the film's thinning and inner displacements and each slab's far face, which DFT holds as they are. r²SCAN+rVV10 in our DFT code (PAW, 480 eV, dipole correction) relaxed up to 6 Å on each side of the interface, and the same atoms of each slab alone, for up to three pairs of endings. The values are those of the pair with the highest work of separation less what its two cuts cost in the potential.", "check_against_measurements": {"summary": "The works were compared with published values for 30 pairs. The 6 pairs of solid elements, whose values rest on estimated surface energies, were 0.27 J/m² off (root mean square), but the 24 of a metal on a carbide, nitride or boride, mostly measured as liquid drops and then raised by 28% (the median by which the solid metals' calculated surface energies exceed their liquids' measured surface tensions), were 1.3 J/m² too high on average, and their differences hardly beat predicting none (1.15 against 1.26 J/m²). The work functions of 41 faces, nearly all of elements, were 0.31 eV off, and 0.11 eV too low on average. Works between other compounds, and the distance, are unchecked. About a fifth of the library was added after this comparison: most of its magnets, ordered alloys and semimetals, every crystal of over 24 atoms, and those with Pr, Nd or a noble gas.", "properties": {"work of separation": {"bar": "missed, with an error in a change of 1.18 J/m², against a bar of 0.45 and 1.44 for predicting no change", "least_change_taken_as_resolved": "1.45 J/m²"}, "contact potential": {"bar": "missed, with an error in a change of 0.41 eV, against a bar of 0.30 and 0.82 for predicting no change", "least_change_taken_as_resolved": "0.45 eV"}}}, "warnings": ["Nothing tests whether the two crystals would react, or whether this interface could be grown. Other faces, endings or oxygen contents can give very different values."], "substrate": {"formula": "Hf", "space_group": "P6_3/mmc", "lattice_lengths_A": [3.183, 3.183, 5.022], "face": "(0001)", "cells_in_the_ending": 1, "outer_planes_before_relaxing": "Hf, Hf at 2.5 Å", "bare_work_function_eV": 4.63}, "film": {"formula": "Ir", "space_group": "Fm-3m", "lattice_lengths_A": [3.833, 3.833, 3.833], "face": "(111)", "cells_in_the_ending": 1, "outer_planes_before_relaxing": "Ir, Ir at 2.2 Å", "bare_work_function_eV": 5.6}, "fit": "4 cells of Ir(111) on 3 of Hf(0001), with [1-10] along [1-100], in 26.3 Å² and 39 atoms; the film is strained by +1.7% and +1.7% in the plane and −0.7% along its normal", "values": {"work_of_separation_J_per_m2": 6.26, "shortest_distance_across_A": 2.53, "contact_potential_eV": 0.97}, "standard_errors": {}, "definitions": {"work_of_separation_J_per_m2": "The energy to part the interface into two relaxed slabs, with the film still strained.", "shortest_distance_across_A": "The shortest distance between an atom of the substrate and one of the film.", "contact_potential_eV": "The film's work function less the substrate's, on the bare faces that join."}, "search": ["the learned potential PET-MAD, with D3's dispersion, relaxed 32 placings, and has a work of separation of 6.08 J/m² for this one", "Hf ends, before relaxing and in one cell of its face, in Hf, Hf at 2.5 Å"], "other_endings": [], "bonding": "shortest distance across 2.53 Å (Ir–Hf, the film's atom first); contacts within 1.17 times their covalent radii and 0.7 Å of both atoms' shortest: Ir–Hf 22.8 per nm² at 2.53–2.84 Å", "structure": {"cell_A": [[0.0, 5.513, 0.0], [-4.774, -2.756, 0.0], [0.0, 0.0, 38.4]], "symbols": "Hf Hf Hf Hf Hf Hf Hf Hf Hf Hf Hf Hf Hf Hf Hf Ir Ir Ir Ir Ir Ir Ir Ir Ir Ir Ir Ir Ir Ir Ir Ir Ir Ir Ir Ir Ir Ir Ir Ir", "substrate_atoms": 15, "positions_from_the_learned_potential_A": [[-1.59, 0.92, 7.58], [-3.18, 1.84, 10.0], [-1.59, 0.92, 12.56], [-3.18, 1.84, 15.07], [-1.65, 0.9, 17.61], [-3.19, -1.84, 7.58], [-0.0, 1.84, 10.0], [-3.18, -1.84, 12.56], [-0.0, 1.83, 15.07], [-3.18, -1.78, 17.61], [-0.0, 3.67, 7.58], [-1.59, 4.59, 10.0], [-4.77, 0.92, 12.56], [-1.59, 4.59, 15.07], [-4.73, 0.88, 17.61], [-1.57, -0.02, 30.82], [-2.37, 1.36, 28.69], [-3.17, -0.01, 26.5], [-1.58, -0.03, 24.29], [-2.33, 1.33, 22.11], [-3.17, -0.01, 19.8], [-1.57, 2.74, 30.82], [-2.37, 4.12, 28.69], [-3.17, 2.74, 26.5], [-1.57, 2.74, 24.29], [-2.42, 4.09, 22.11], [-3.18, 2.62, 19.9], [-3.96, -1.39, 30.82], [-4.76, -0.02, 28.69], [-0.78, 1.36, 26.5], [-3.97, -1.39, 24.29], [-4.76, 0.04, 22.11], [-0.66, 1.41, 19.89], [-3.96, 1.36, 30.82], [-4.76, 2.74, 28.69], [-0.78, 4.12, 26.5], [-3.95, 1.37, 24.29], [-4.76, 2.74, 22.12], [-0.87, 4.2, 19.9]], "relaxed_positions_A": [[-1.59, 0.92, 7.58], [-3.18, 1.84, 10.0], [-1.59, 0.92, 12.56], [-3.18, 1.83, 15.06], [-1.63, 0.88, 17.59], [-3.19, -1.84, 7.58], [-0.0, 1.84, 10.0], [-3.18, -1.84, 12.56], [-0.0, 1.83, 15.06], [-3.17, -1.8, 17.58], [-0.0, 3.67, 7.58], [-1.59, 4.59, 10.0], [-4.77, 0.92, 12.56], [-1.58, 4.58, 15.06], [-4.72, 0.87, 17.58], [-1.57, 0.01, 30.8], [-2.37, 1.39, 28.66], [-3.17, 0.01, 26.47], [-1.58, -0.01, 24.27], [-2.34, 1.36, 22.09], [-3.18, -0.01, 19.79], [-1.57, 2.76, 30.8], [-2.37, 4.14, 28.66], [-3.17, 2.77, 26.47], [-1.58, 2.76, 24.27], [-2.42, 4.11, 22.09], [-3.21, 2.63, 19.87], [-3.96, -1.37, 30.8], [-4.76, 0.01, 28.66], [-0.78, 1.39, 26.47], [-3.98, -1.37, 24.27], [-4.76, 0.05, 22.1], [-0.69, 1.42, 19.87], [-3.96, 1.39, 30.8], [-4.76, 2.76, 28.66], [-0.78, 4.14, 26.47], [-3.96, 1.38, 24.27], [-4.77, 2.76, 22.09], [-0.88, 4.19, 19.87]], "largest_force_eV_per_A": 0.031}, "run_times": ["structure search with the learned potential PET-MAD and D3 (39 atoms): 75 s on 16 vCPUs (AMD EPYC).", "r²SCAN+rVV10 relaxation of a slab in our DFT code, 3 runs (15 to 39 atoms): 29 to 123 s each on 16 vCPUs (AMD EPYC, Intel Xeon).", "r²SCAN+rVV10 single point of a slab in our DFT code, 3 runs (15 to 39 atoms): 27 to 163 s each on 16 vCPUs (AMD EPYC)."]}